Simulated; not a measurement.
{"formula": "HfMn2Si2", "space_group": "I4/mmm", "property": "magnetocrystalline anisotropy and orbital moments", "method": {"name": "r²SCAN with spin–orbit coupling, in the projected form, by second variation, summed by tetrahedra", "program": "dft", "known_error": "On 20 ferromagnetic metals in our tests, given their measured structures and orders, it had the measured easy direction for 16 and the anisotropy constant within a factor of two for 10, but another order can reverse its sign. r²SCAN has no unique form for spins that can tilt. On 60 random magnets with small cells, in the DFT code but with smearing, older PAW data and coarser k-meshes, the spin–orbit part in its multicollinear form, which we trust less, differed from the projected form's by a median of 21%, and had the other sign for 6. In the projected form, second variation came within 10% of self-consistent runs for 56 of the 58 of those that had both."}, "notes": ["The anisotropy field is 2K/M, the magnetic hardness is √(K/μ₀M²), and the bound on the energy product is for a coercivity as large as that field.", "With so heavy an element, second variation can be a third off a self-consistent result.", "The anisotropy is for 0 K, and includes the dipolar energy. We haven't tested the orbital moments against measurements.", "The remaining notes are on the crystal's structure and ground state.", "r²SCAN can give a metal moments that are too large, or that the real one lacks, and can choose the wrong order."], "values": {"anisotropy_constant_MJ_per_m3": 0.52, "anisotropy_energy_meV_per_magnetic_atom": 0.12, "easy_axis": "c", "direction_is_clear_of_the_k_point_error": true, "anisotropy_field_T": 1.9, "magnetic_hardness_parameter": 1.15, "bound_on_the_energy_product_kJ_per_m3": 99, "spin_magnetisation_T": 0.71, "orbital_moments_μB": {"spins along c": {"Hf": 0.0, "Mn": 0.027, "Si": 0.001}, "spins along a": {"Hf": -0.019, "Mn": 0.042, "Si": -0.002}}}, "structure": {"cell": {"a": 3.701, "c": 10.368}, "sites": [["Hf", "2a", 0, 0, 0], ["Mn", "4d", 0, 0.5, 0.25], ["Si", "4e", 0, 0, 0.3888]], "relaxed_in": "r²SCAN", "starting_structure": "a calculated one from the Open Quantum Materials Database"}, "ground_state": {"method": "r²SCAN", "program": "dft", "energy_above_hull_meV_per_atom": 18, "magnetic_order": "ferromagnetic"}, "notes_on_the_results": {"notes": ["Spin–orbit coupling is added to the collinear state by second variation. In r²SCAN the spin moments within atomic spheres are Hf −0.12, Mn 2.25, Si −0.06 μB.", "The easy axis is c. Spins at right angles to it, along a, cost 0.115 meV per magnetic atom more, so K = 0.52 MJ/m³, to within about 0.09 from the k-points and how they are summed.", "In meV per magnetic atom, the energy along a less that along c is made of +0.217 from spin–orbit coupling in second variation with smearing, −0.041 from removing the smearing and −0.060 from the dipolar fields between the atoms (without a sample's shape). Half the change in each element's spin–orbit energy is Hf +0.036, Mn +0.179, Si −0.002. That splits what two elements cause together equally between them, and would add up to the first part if second order were exact.", "Orbital moments are means over a site's atoms, projected on orthogonalised (Löwdin) atomic orbitals, in second variation, and positive where parallel to the atom's spin.", "The dipolar part is summed over the spin density of the run without spin–orbit coupling. It leaves out each atom's field on itself, taking an atom to be all the points that lie nearest to it. With touching spheres as the atoms, it would be −0.059 meV per magnetic atom, in place of −0.060.", "In its projected form, r²SCAN sees the spin density only along the direction that is being tested, so a tilt of the spins away from that direction has no exchange field.", "The finest k-mesh has 13,824 points. The directions' energies are summed on it by tetrahedra, which have no smearing but converge more slowly with the k-mesh. The density, the spin and orbital moments and the elements' shares have a Gaussian smearing of 0.1 eV. The PAW data and the cutoff, of 528 eV, are the defaults of the DFT code."]}, "run_times": {"this_property": ["r²SCAN single point (5 atoms, 512 k-points, spin-polarised): 15 s on 4 vCPUs (Intel Xeon).", "NumPy and SciPy, dipolar sum over the spin density: 4 s on 4 vCPUs (Intel Xeon).", "r²SCAN single point with force-theorem magnetic anisotropy, continued from the converged state, 3 runs (5 atoms, 512 k-points, spin-polarised): from 59 s to 4.2 min (13,824-point k-mesh for the non-self-consistent bands) on 4 vCPUs (Intel Xeon), summing to 8.0 min.", "Together these used 33 vCPU-minutes."]}}